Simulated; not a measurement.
{"formula": "Co3ZnC", "space_group": "Pm-3m", "property": "vacancy", "of": {"defect": "Co vacancy", "charge": 0}, "method": {"name": "r²SCAN supercell, relaxed in a fixed cell", "program": "dft", "known_error": "In 25 pure metals the vacancy's energy was 0.3 eV from the measured one on average and up to 1.1 eV off; no alloy or metallic compound was checked, and of magnetic compounds only two oxides, whose O vacancies were 0.3 and 0.9 eV too high."}, "notes": ["It is in an antiferromagnetic supercell of 80 atoms that repeats every 10.5 Å.", "The remaining notes are on the crystal's structure and ground state.", "r²SCAN puts the magnetic metals Cr, Fe and Co too low in energy beside many of their compounds, so one that has been made can seem unstable, most of all where that element is among its competing phases.", "r²SCAN can give a metal moments that are too large, or that the real one lacks, and can choose the wrong order."], "caution": "Some of these results are doubtful; see the notes after them.", "values": {"formation_energy_with_its_atom_put_in_its_element_eV": 0.98, "the_same_with_no_atom_moved_eV": 1.23, "element_as": "ferromagnetic fcc Co (space group Fm-3m, lower in r²SCAN than its usual form)", "change_of_net_moment_muB": 2.1}, "structure": {"cell": {"a": 3.722}, "sites": [["Co", "3c", 0, 0.5, 0.5], ["Zn", "1a", 0, 0, 0], ["C", "1b", 0.5, 0.5, 0.5]], "relaxed_in": "r²SCAN", "starting_structure": "a calculated one from the Materials Project"}, "ground_state": {"method": "r²SCAN", "program": "dft", "energy_above_hull_meV_per_atom": 131, "magnetic_order": "antiferromagnetic", "kind_of_order_is_decided_in_this_method": false}, "notes_on_the_results": {"notes": ["Relaxing moves the nearest atoms: 2 C by 0.12 Å inwards.", "A learned potential (PET-OMat) gave DFT its first guess, and found no other low minimum by pushing the atoms around this vacancy.", "The crystal lies above a mixture that has elemental Co, so Co's chemical potential in it may be above the element's, which would raise the energy by as much.", "The remaining notes are on the crystal's structure and ground state.", "Another structure of this formula, one from the Materials Project in space group Pm-3m, which starts out like the crystal and relaxes to a lower minimum, lies 9 meV per atom below the crystal.", "In its magnetic order, a distortion strains the crystal by up to 0.5%, which is averaged out in the structure that is given."]}, "run_times": {"this_property": ["The learned potential PET-OMat, relaxations of a supercell with a vacancy (79 atoms, 1 defect position): 43 s on 16 vCPUs (AMD EPYC).", "r²SCAN relaxation in a fixed cell, 2 runs (3×3×3 k-mesh, spin-polarised): 3.2 min (79 atoms, 5 steps) and 3.5 min (80 atoms, 6 steps) on 16 vCPUs (AMD EPYC).", "r²SCAN single point, 3 runs (spin-polarised): from 18 s (20 atoms, 864 k-points) to 48 min (79 atoms, 6×6×6 k-mesh) on 16 vCPUs, summing to 52 min.", "r²SCAN single point (20 atoms, 108 k-points, spin-polarised): 11 s on 4 vCPUs (AMD EPYC).", "Together these used 16 vCPU-hours.", "Its runs, timed or not, include those on the perfect crystal, but not any shared ones behind its element's energy."]}}